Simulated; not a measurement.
{"layers_of": "CH3CH(CH3)O", "formula": "C3H7O", "series": "Only the coverage changes.", "face": "Ti₅Si₃(0001)", "about": "Part of a network of reactions for the thermal atomic layer deposition of Ti5Si3 on itself. The slab was cut from the crystal at rev-vdW-DF2's lattice (a = 7.444, c = 5.105 Å), and is 7.7 Å thick, with its lowest 53% of atoms held and Si and Ti outermost. In rev-vdW-DF2 it had the lowest surface energy of 13 endings of 3 low-index faces that aren't polar, each in its smallest cell, at chemical potentials midway between those of the film's equilibria with its two neighbouring solids. It's a magnet in rev-vdW-DF2, with up to 0.3 μB on an atom, and the learned potentials that proposed its structures take no spin. In rev-vdW-DF2's tests of this slab with Cl, CO and an adatom, a finer k-mesh than the energies' moved an energy of adsorption by up to 0.005 eV (0.2%), and more held layers by 0.08 eV (3.8%), where the percentages are of those energies' mean size. The moments lie in the slab's held underside, and the calculated crystal has none. They vary by a few μB a cell with the method and the k-mesh, at little cost in energy. r²SCAN+rVV10 would make the clean slab a stronger magnet, and 10 meV an atom lower than without spin, but that state isn't used.", "method": "Plane-wave PAW DFT in our DFT code. rev-vdW-DF2 made the structures and vibrations, from starts that learned potentials proposed, and r²SCAN+rVV10, optB88-vdW and RPBE are single points on those structures. optB88-vdW is close kin to rev-vdW-DF2, so their agreement shows little. RPBE has no dispersion, so it binds large fragments too weakly, to the slab and to each other. A star marks what is adsorbed. Energies are electronic, with no zero-point energy unless they say so. PET-MAD ran with D3 dispersion. The slab is Ti54Si36, with its lowest 48 atoms held, in a cell of 1.44 nm² by 27.5 Å, with a dipole correction. Its k-mesh is 2×2 shifted for structures and 3×3 shifted for energies, which are extrapolated from a Gaussian smearing of 0.2 eV. Each energy had a search for lower electronic states. rev-vdW-DF2's also tested for a magnet, and the other methods have spin only where it found one. Each layer is the lowest that was found with every copy whole and touching the slab, and with no atom of the slab over about 1.8 Å from its site. It has to repeat with the cell, so an order that doesn't fit is missed. Copies may not come within bonding distance, of about 1.25 single bonds, except by metal, Si or B atoms, or as bare P. Nothing here tests a layer against breaking up, or against a compound of the film.", "known_errors": ["Against 9 binding energies of H, O and small molecules on Ru, Rh and Ir, derived from measurements, the mean absolute error was 0.33 eV (29% of the mean size) in rev-vdW-DF2, 0.49 (43%) in r²SCAN+rVV10, 0.33 (29%) in optB88-vdW and 0.29 (25%) in RPBE. In rev-vdW-DF2, all of them were too strong. RPBE's error is mostly that of NH₃ and two alkanes, which it binds too weakly or not at all. In rev-vdW-DF2, 7 differences between them of over 0.2 eV (0.61 on average) were 25% off, and 100% had the right sign. So rev-vdW-DF2 missed our pass mark (0.2 eV and 25%, with differences under 50% off and 85% right in sign). Trends between faces are barely tested. No measured case had a halogen, a precursor or a large ligand, or was on Mo or a compound.", "Against the 7 densest layers seen in vacuum on Ru and Rh, the mean absolute error was 0.10 of a layer (17% of the mean size) in rev-vdW-DF2, 0.14 (23%) in r²SCAN+rVV10, 0.10 (17%) in optB88-vdW and 0.08 (14%) in RPBE. Ours end where one more molecule binds by under 30 kT, partly at assumed temperatures, and Cl's and Br's were 56% and 31% too dense in rev-vdW-DF2, though slow sticking may limit the measured ones. Against 2 measured falls of binding with coverage on Ru, the mean absolute error was 0.18 eV (41% of the mean size) in rev-vdW-DF2, 0.15 (34%) in r²SCAN+rVV10, 0.18 (40%) in optB88-vdW and 0.07 (16%) in RPBE. So rev-vdW-DF2 met our pass mark (20% in the layers, and 0.2 eV and 50% in the falls). No measured case was of a large ligand, or on Mo or a compound.", "For 42 random fragments and faces, a search twice as long from another seed differed by 0.010 eV a copy on average over 216 counts (4% of their mean change with coverage), and 0.24 at worst, where no atom of the slab had moved by over 0.8 Å. Where one had, it was 0.037 eV a copy on average over 69 counts (11% of their mean change with coverage), and 0.23 at worst.", "In 54 random cases with no spin in the narrower cells, VASP's r²SCAN+rVV10 gave the changes in a copy's mean energy with coverage within 0.011 eV of this program's on average (2.4% of their mean size), and 0.05 eV at worst."], "search": "At each count the learned potential PET-MAD began 64 to 112 relaxations, of ordered and random arrangements and of changes to the lowest. Another learned potential also ranked the lowest, with short anneals. DFT relaxed up to 4 of each count, and a lower one may exist.", "reaction": "3 CH4(g) + H2O(g) → CH3CH(CH3)O* + 3.5 H2(g)", "how_to_read": "A further copy's energy is the mean for those added since the row before. Structures have z from the clean slab's highest atom, and leave out H. Distances between copies leave out H.", "clean_face_in_rev-vdW-DF2": {"sides_Å": [[12.89, 0.0], [-6.45, 11.17]], "repeats_of_its_smallest_cell": 3, "work_function_eV": 4.54, "highest_atoms_Å": "Ti 4.30 7.44 -1.13; Ti 4.30 0.00 -1.13; Ti -2.15 3.72 -1.13; Ti 2.15 3.72 -1.13; Ti -4.30 7.44 -1.14; Ti 8.60 0.00 -1.13; Ti 0.00 5.57 -0.20; Ti 6.45 9.29 -0.20; Ti 6.45 1.84 -0.20; Ti 4.82 4.66 -0.20; Ti -1.62 8.38 -0.20; Ti 11.27 0.94 -0.21; Ti 1.63 8.38 -0.20; Ti 1.63 0.94 -0.20; Ti 8.08 4.66 -0.20; Si 0.00 2.87 0.00; Si 6.45 6.60 0.00; Si 0.00 10.32 0.00; Si 2.49 6.01 0.00; Si -3.96 9.73 0.00; Si 8.94 2.28 0.00; Si 3.96 9.73 0.00; Si 3.96 2.28 0.00; Si -2.49 6.01 0.00"}, "layers": [{"copies": 1, "per_nm²": 0.7, "each_further_copy_eV": {"rev-vdW-DF2": -0.72, "r²SCAN+rVV10": -0.61, "optB88-vdW": -0.81, "RPBE": 0.94, "range": "1.75 eV, 227% of their mean size (0.20 eV without RPBE)", "signs": "differ, but only by RPBE's"}, "in_rev-vdW-DF2": {"copies_by_their_bonds": {"O to 3 Ti": 1}, "bonds_to_the_slab_Å": {"O–Ti": "2.09"}, "mean_bader_charge_e": -0.72, "work_function_eV": 3.87, "moment_of_the_cell_μB": {"clean": 2.07, "with_it": 3.31}, "largest_move_of_a_slab_atom_Å": 0.2, "structure_Å": "C 1.22 8.20 2.86; C 0.00 7.44 2.38; C -0.04 5.99 2.85; O 0.00 7.44 0.91"}}, {"copies": 2, "per_nm²": 1.4, "each_further_copy_eV": {"rev-vdW-DF2": -0.65, "r²SCAN+rVV10": -0.55, "optB88-vdW": -0.75, "RPBE": 1.0, "range": "1.75 eV, 237% of their mean size (0.20 eV without RPBE)", "signs": "differ, but only by RPBE's"}, "mean_of_all_copies_eV": {"rev-vdW-DF2": -0.68, "r²SCAN+rVV10": -0.58, "optB88-vdW": -0.78, "RPBE": 0.97}, "in_rev-vdW-DF2": {"copies_by_their_bonds": {"O to 3 Ti": 2}, "bonds_to_the_slab_Å": {"O–Ti": "2.09 to 2.10"}, "to_the_nearest_other_copy_Å": "5.34", "work_function_eV": 3.34, "moment_of_the_cell_μB": {"clean": 2.07, "with_it": 2.13}, "largest_move_of_a_slab_atom_Å": 0.19, "structure_Å": "C 1.17 8.23 2.89; C -0.04 7.46 2.38; C -0.09 6.03 2.88; O 0.01 7.44 0.92; C 7.72 4.40 2.90; C 6.45 3.72 2.42; C 5.18 4.40 2.91; O 6.45 3.73 0.96"}}, {"copies": 3, "per_nm²": 2.1, "each_further_copy_eV": {"rev-vdW-DF2": -0.54, "r²SCAN+rVV10": -0.4, "optB88-vdW": -0.66, "RPBE": 1.12, "range": "1.78 eV, 262% of their mean size (0.26 eV without RPBE)", "signs": "differ, but only by RPBE's"}, "mean_of_all_copies_eV": {"rev-vdW-DF2": -0.63, "r²SCAN+rVV10": -0.52, "optB88-vdW": -0.74, "RPBE": 1.02}, "in_rev-vdW-DF2": {"copies_by_their_bonds": {"O to 3 Ti": 3}, "bonds_to_the_slab_Å": {"O–Ti": "2.10"}, "to_the_nearest_other_copy_Å": "5.37", "work_function_eV": 2.92, "moment_of_the_cell_μB": {"clean": 2.07, "with_it": 1.28}, "largest_move_of_a_slab_atom_Å": 0.16, "structure_Å": "C 5.24 11.93 2.92; C 6.46 11.17 2.42; C 6.49 9.73 2.91; O 6.44 11.16 0.96; C 1.24 8.21 2.90; C 0.00 7.46 2.42; C -0.06 6.02 2.92; O 0.01 7.44 0.96; C 7.72 4.38 2.92; C 6.44 3.72 2.42; C 5.18 4.41 2.91; O 6.45 3.73 0.96"}}, {"copies": 4, "per_nm²": 2.8, "each_further_copy_eV": {"rev-vdW-DF2": 0.58, "r²SCAN+rVV10": 0.78, "optB88-vdW": 0.38, "RPBE": 1.96, "range": "1.58 eV, 171% of their mean size (0.40 eV without RPBE)", "signs": "agree"}, "mean_of_all_copies_eV": {"rev-vdW-DF2": -0.33, "r²SCAN+rVV10": -0.2, "optB88-vdW": -0.46, "RPBE": 1.26}, "in_rev-vdW-DF2": {"copies_by_their_bonds": {"O to 3 Ti": 3, "O to 1 Ti": 1}, "bonds_to_the_slab_Å": {"O–Ti": "1.82 to 2.15"}, "to_the_nearest_other_copy_Å": "2.79 to 4.70", "work_function_eV": 2.95, "moment_of_the_cell_μB": {"clean": 2.07, "with_it": 1.19}, "largest_move_of_a_slab_atom_Å": 0.5, "structure_Å": "C -1.23 8.28 2.86; C -0.01 7.49 2.42; C 1.30 8.07 2.93; O 0.02 7.46 0.96; C 7.61 11.93 2.94; C 6.40 11.17 2.42; C 6.35 9.73 2.92; O 6.45 11.15 0.96; C 6.07 2.04 2.87; C 6.05 3.51 2.49; C 4.74 4.21 2.83; O 6.31 3.64 1.05; C 10.11 3.65 3.52; C 9.64 5.01 2.99; C 9.08 5.92 4.08; O 8.65 4.82 2.01"}}, {"copies": 5, "per_nm²": 3.5, "each_further_copy_eV": {"rev-vdW-DF2": 0.68, "r²SCAN+rVV10": 0.86, "optB88-vdW": 0.45, "RPBE": 2.27, "range": "1.82 eV, 171% of their mean size (0.41 eV without RPBE)", "signs": "agree"}, "mean_of_all_copies_eV": {"rev-vdW-DF2": -0.13, "r²SCAN+rVV10": 0.02, "optB88-vdW": -0.28, "RPBE": 1.46}, "in_rev-vdW-DF2": {"copies_by_their_bonds": {"O to 3 Ti": 3, "O to 1 Ti": 2}, "bonds_to_the_slab_Å": {"O–Ti": "1.81 to 2.16"}, "to_the_nearest_other_copy_Å": "2.76 to 3.74", "work_function_eV": 2.98, "moment_of_the_cell_μB": {"clean": 2.07, "with_it": 1.17}, "largest_move_of_a_slab_atom_Å": 0.54, "structure_Å": "C 10.86 3.32 3.35; C 10.21 1.95 3.12; C 10.27 1.08 4.38; O 10.85 1.30 2.06; C 1.59 0.45 2.93; C 0.36 -0.32 2.49; C 0.45 -1.82 2.77; O 0.15 -0.09 1.05; C 0.50 6.17 3.01; C 0.02 7.49 2.43; C -1.38 7.86 2.91; O 0.01 7.40 0.97; C 5.10 4.86 2.84; C 6.45 4.26 2.48; C 7.62 5.16 2.82; O 6.45 3.94 1.04; C 6.95 -0.18 3.74; C 5.78 0.48 3.01; C 4.87 1.24 3.96; O 6.30 1.36 2.03"}}, {"copies": 6, "per_nm²": 4.2, "each_further_copy_eV": {"rev-vdW-DF2": 0.94, "r²SCAN+rVV10": 1.14, "optB88-vdW": 0.68, "RPBE": 2.69, "range": "2.01 eV, 148% of their mean size (0.46 eV without RPBE)", "signs": "agree"}, "mean_of_all_copies_eV": {"rev-vdW-DF2": 0.05, "r²SCAN+rVV10": 0.2, "optB88-vdW": -0.12, "RPBE": 1.66}, "in_rev-vdW-DF2": {"copies_by_their_bonds": {"O to 3 Ti": 3, "O to 1 Ti": 3}, "bonds_to_the_slab_Å": {"O–Ti": "1.82 to 2.15"}, "to_the_nearest_other_copy_Å": "2.77 to 2.84", "mean_bader_charge_e": -0.65, "work_function_eV": 3.06, "moment_of_the_cell_μB": {"clean": 2.07, "with_it": 1.15}, "largest_move_of_a_slab_atom_Å": 0.67, "structure_Å": "C 7.86 5.29 2.65; C 6.64 4.39 2.46; C 5.35 5.03 2.94; O 6.48 4.00 1.05; C 9.77 2.22 3.88; C 9.62 1.04 2.95; C 9.58 -0.30 3.69; O 10.68 1.04 2.02; C 1.29 7.68 3.12; C 0.03 8.10 2.38; C -1.27 7.71 3.07; O 0.03 7.57 1.01; C -6.28 9.36 2.78; C -6.12 10.84 2.49; C -4.78 11.39 2.90; O -6.32 11.08 1.05; C -0.39 4.42 4.40; C 0.31 3.99 3.11; C 1.81 3.82 3.32; O 0.07 4.94 2.09; C 5.73 1.86 4.63; C 5.23 1.27 3.30; C 5.03 -0.22 3.46; O 6.13 1.51 2.23"}}, {"copies": 7, "per_nm²": 4.9, "each_further_copy_eV": {"rev-vdW-DF2": 1.46, "r²SCAN+rVV10": 1.6, "optB88-vdW": 1.19, "RPBE": 3.42, "range": "2.23 eV, 116% of their mean size (0.41 eV without RPBE)", "signs": "agree"}, "mean_of_all_copies_eV": {"rev-vdW-DF2": 0.25, "r²SCAN+rVV10": 0.4, "optB88-vdW": 0.07, "RPBE": 1.92}, "in_rev-vdW-DF2": {"copies_by_their_bonds": {"O to 1 Ti": 4, "O to 3 Ti": 3}, "bonds_to_the_slab_Å": {"O–Ti": "1.81 to 2.17"}, "to_the_nearest_other_copy_Å": "2.73 to 2.87", "mean_bader_charge_e": -0.63, "work_function_eV": 3.02, "moment_of_the_cell_μB": {"clean": 2.07, "with_it": 1.13}, "largest_move_of_a_slab_atom_Å": 0.77, "structure_Å": "C -2.66 6.62 3.88; C -2.89 8.05 3.43; C -2.60 9.00 4.60; O -2.10 8.38 2.30; C 10.39 3.19 3.47; C 9.99 1.75 3.14; C 10.17 0.86 4.37; O 10.76 1.27 2.06; C 0.77 2.02 2.80; C 0.59 0.53 2.54; C 1.86 -0.20 2.93; O 0.22 0.24 1.14; C 0.53 5.60 2.75; C 0.97 6.98 2.33; C 0.82 8.09 3.35; O 0.27 7.33 1.07; C 6.26 8.84 4.60; C 5.75 8.19 3.31; C 4.23 8.19 3.25; O 6.28 8.81 2.16; C 4.97 4.80 2.67; C 6.35 4.22 2.42; C 7.51 5.12 2.77; O 6.44 3.86 1.00; C 6.81 0.30 4.15; C 5.71 0.67 3.17; C 4.66 1.54 3.86; O 6.27 1.35 2.07"}}, {"copies": 8, "per_nm²": 5.6, "each_further_copy_eV": {"rev-vdW-DF2": 2.31, "r²SCAN+rVV10": 2.44, "optB88-vdW": 2.1, "RPBE": 4.71, "range": "2.61 eV, 90% of their mean size (0.34 eV without RPBE)", "signs": "agree"}, "mean_of_all_copies_eV": {"rev-vdW-DF2": 0.51, "r²SCAN+rVV10": 0.66, "optB88-vdW": 0.32, "RPBE": 2.26}, "in_rev-vdW-DF2": {"copies_by_their_bonds": {"O to 1 Ti": 5, "C to 1 Ti; H to 1 Ti; O to 3 Ti": 1, "C to 1 Ti; O to 3 Ti": 1, "O to 3 Ti": 1}, "bonds_to_the_slab_Å": {"C–Ti": "2.48 to 2.61", "H–Ti": "1.99", "O–Ti": "1.82 to 2.16"}, "to_the_nearest_other_copy_Å": "2.76 to 2.89", "mean_bader_charge_e": -0.62, "work_function_eV": 3.11, "moment_of_the_cell_μB": {"clean": 2.07, "with_it": 1.09}, "largest_move_of_a_slab_atom_Å": 0.68, "structure_Å": "C -2.38 6.58 3.62; C -2.79 8.01 3.35; C -2.51 8.85 4.61; O -2.12 8.52 2.21; C 1.72 6.96 3.11; C 1.22 8.04 2.18; C 0.75 9.25 2.96; O 0.26 7.56 1.18; C 2.20 -0.37 2.64; C 1.03 0.54 2.32; C 0.21 0.71 3.58; O 0.21 0.07 1.17; C -0.38 4.18 4.45; C 0.23 3.92 3.07; C 1.73 3.69 3.24; O -0.01 4.94 2.13; C 6.51 8.30 4.58; C 5.64 8.26 3.33; C 4.38 9.10 3.46; O 6.35 8.65 2.17; C 4.90 4.86 2.53; C 6.33 4.39 2.40; C 7.34 5.47 2.75; O 6.50 3.92 1.02; C 10.07 1.18 4.57; C 9.64 1.49 3.13; C 9.30 2.96 3.04; O 10.62 1.18 2.14; C 6.51 0.85 4.55; C 5.59 0.93 3.34; C 4.39 1.81 3.69; O 6.26 1.43 2.19"}}, {"copies": 9, "per_nm²": 6.3, "mean_of_all_copies_eV": {"rev-vdW-DF2": 0.85, "r²SCAN+rVV10": 1.0, "optB88-vdW": 0.66, "RPBE": 2.67}, "in_rev-vdW-DF2": {"copies_by_their_bonds": {"O to 1 Ti": 6, "C to 1 Ti; H to 1 Ti; O to 3 Ti": 3}, "bonds_to_the_slab_Å": {"C–Ti": "2.46", "H–Ti": "2.09", "O–Ti": "1.83 to 2.15"}, "to_the_nearest_other_copy_Å": "2.78 to 2.84", "mean_bader_charge_e": -0.61, "work_function_eV": 3.1, "moment_of_the_cell_μB": {"clean": 2.07, "with_it": 1.09}, "largest_move_of_a_slab_atom_Å": 0.82, "structure_Å": "C 7.68 9.32 2.60; C 6.35 9.85 2.14; C 5.50 10.32 3.30; O 6.45 10.91 1.12; C 7.68 1.87 2.60; C 6.35 2.41 2.14; C 5.50 2.87 3.30; O 6.45 3.47 1.12; C 1.24 5.59 2.60; C -0.10 6.13 2.14; C -0.94 6.60 3.30; O 0.00 7.19 1.12; C 1.74 8.12 4.83; C 2.47 8.89 3.72; C 2.48 10.36 4.11; O 1.96 8.69 2.40; C 1.74 0.68 4.83; C 2.47 1.45 3.72; C 2.48 2.92 4.12; O 1.96 1.24 2.40; C 8.19 4.40 4.83; C 8.91 5.17 3.72; C 8.93 6.64 4.12; O 8.41 4.97 2.40; C 5.84 6.73 3.21; C 4.43 6.20 3.05; C 3.98 5.74 4.44; O 4.39 5.19 2.07; C -0.61 10.45 3.21; C -2.02 9.92 3.05; C -2.47 9.46 4.44; O -2.05 8.91 2.07; C -0.61 3.00 3.21; C -2.02 2.48 3.05; C -2.47 2.02 4.44; O -2.05 1.46 2.07"}}], "denser_layers": "The search stopped once further copies bound over 3.5 eV more weakly than a lone one on PET-MAD. Beyond 8 in the cell further copies bind over 3.5 eV more weakly than a lone one in rev-vdW-DF2, so those rows are forced packings. A real layer may saturate well before that, or take up more by rebuilding the face further.", "whether_the_methods_agree_on_further_copies": {"margin_eV": 0.05, "on_each_member's_sign": {"agree": 5, "disagree": 3}, "on_each_pair's_order": {"agree": 28, "disagree": 0}}, "doubts": ["Some of these results are doubtful; see the notes after them."], "notes_on_the_results": {"doubts": ["The layer of 1 has no spin in r²SCAN+rVV10, which would make the slab a stronger magnet. Its energy includes rev-vdW-DF2's change with spin less the clean slab's, of -0.03 eV.", "The layer of 1 had the program's warning on its electronic state: changed order, unconfirmed state.", "The layer of 2 has no spin in r²SCAN+rVV10, which would make the slab a stronger magnet. Its energy includes rev-vdW-DF2's change with spin less the clean slab's, of -0.02 eV.", "The layer of 2 had the program's warning on its electronic state: unconfirmed state.", "The layer of 3 has no spin in r²SCAN+rVV10, which would make the slab a stronger magnet. Its energy includes rev-vdW-DF2's change with spin less the clean slab's, of 0.00 eV.", "The layer of 4 has no spin in r²SCAN+rVV10, which would make the slab a stronger magnet. Its energy includes rev-vdW-DF2's change with spin less the clean slab's, of 0.00 eV.", "The layer of 4 had the program's warning on its electronic state: unconfirmed state.", "The layer of 5 has no spin in r²SCAN+rVV10, which would make the slab a stronger magnet. Its energy includes rev-vdW-DF2's change with spin less the clean slab's, of 0.00 eV.", "The layer of 5 had the program's warning on its electronic state: unconfirmed state.", "The layer of 6 has no spin in r²SCAN+rVV10, which would make the slab a stronger magnet. Its energy includes rev-vdW-DF2's change with spin less the clean slab's, of 0.00 eV.", "The layer of 6 had the program's warning on its electronic state: unconfirmed state.", "The layer of 7 has no spin in r²SCAN+rVV10, which would make the slab a stronger magnet. Its energy includes rev-vdW-DF2's change with spin less the clean slab's, of -0.01 eV.", "The layer of 7 had the program's warning on its electronic state: unconfirmed state.", "The layer of 8 has no spin in r²SCAN+rVV10, which would make the slab a stronger magnet. Its energy includes rev-vdW-DF2's change with spin less the clean slab's, of -0.01 eV.", "The layer of 8 had the program's warning on its electronic state: unconfirmed state.", "The layer of 9 has no spin in r²SCAN+rVV10, which would make the slab a stronger magnet. Its energy includes rev-vdW-DF2's change with spin less the clean slab's, of -0.01 eV.", "The layer of 9 had the program's warning on its electronic state: unconfirmed state.", "With 9 in the cell, atoms of the slab move by up to 0.8 Å, which the listed structures don't show. So those energies include a lifting of atoms or a rebuilding of the face, which wasn't searched for itself. They can lie several eV a cell above the lowest, so no further copy's energy is listed between such a row and the next."]}, "run_times": ["a search for a fragment's layers with the learned potential PET-MAD (189 atoms): 5,490 s on 16 vCPUs (AMD EPYC).", "anneals by molecular dynamics, and relaxations with a learned potential, and not DFT, 9 runs (101 to 189 atoms): 85 to 157 s each on one shared H100.", "relaxations with a learned potential, and not DFT, 9 runs (101 to 189 atoms): 1 to 3 s each on one shared H100.", "rev-vdW-DF2 relaxation of a slab in our DFT code, 34 runs (90 to 189 atoms): 360 to 1,808 s each on 16 vCPUs (AMD EPYC, Intel Xeon).", "rev-vdW-DF2 single point on a slab in our DFT code, with a search for lower electronic states, 9 runs (101 to 189 atoms): 778 to 1,573 s each on 32 vCPUs (AMD EPYC, Intel Xeon).", "r²SCAN+rVV10 single point on a slab in our DFT code, with a search for lower electronic states, 10 runs (90 to 189 atoms): 168 to 783 s each on 16 vCPUs (AMD EPYC, Intel Xeon).", "rev-vdW-DF2 single point on a slab in our DFT code, with a search for lower electronic states, 12 runs (90 to 189 atoms): 58 to 3,225 s each on 16 vCPUs (AMD EPYC, Intel Xeon).", "optB88-vdW single point on a slab in our DFT code, with a search for lower electronic states, 9 runs (101 to 189 atoms): 422 to 706 s each on 32 vCPUs (AMD EPYC, Intel Xeon).", "RPBE single point on a slab in our DFT code, with a search for lower electronic states, 9 runs (101 to 189 atoms): 432 to 1,494 s each on 32 vCPUs (AMD EPYC, Intel Xeon).", "optB88-vdW single point on a slab in our DFT code, with a search for lower electronic states (90 atoms): 2,312 s on 16 vCPUs (Intel Xeon).", "RPBE single point on a slab in our DFT code, with a search for lower electronic states (90 atoms): 973 s on 16 vCPUs (AMD EPYC)."]}